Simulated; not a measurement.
{"formula": "K2TbDyS4", "space_group": "P2/m", "property": "refractive index and optical absorption", "method": {"name": "r²SCAN+rVV10 by independent particles, moved to HSE06's gap, without excitons, local fields, phonons or spin–orbit coupling", "program": "our DFT code", "known_error": "We have no test with 4f electrons held in the core, and in our tests on 54 other crystals with direct gaps over 1.2 eV, it missed the refractive index measured below the gap by 3% on average."}, "notes": ["The 4f electrons of Tb and Dy are held in the core, so every transition from or to them is missing, and the real crystal can absorb light below these onsets.", "The onsets share the error of HSE06's gap. In our tests on six semiconductors with 4f electrons in the core, HSE06's gap was narrower than the measured one, mostly an edge of absorption, by 0.35 eV on average and by up to 0.6.", "The remaining notes are on the crystal's structure and ground state.", "Tb and Dy are calculated as trivalent, with their 4f electrons held in the core, so those moments and levels are left out. Their PAW files are pslibrary's, regenerated with an added f projector that was set by agreement with VASP.", "The gap in r²SCAN+rVV10 is usually too narrow, but the 4f levels that are left out, above all Pr's and Tb's, can really lie inside a wide gap, and make the real one narrower still."], "structure": {"cell": {"a": 6.974, "b": 4.026, "c": 7.631, "beta": 107.74}, "sites": [["K", "1a", 0, 0, 0], ["K", "1e", 0.5, 0.5, 0], ["Tb", "1f", 0, 0.5, 0.5], ["Dy", "1g", 0.5, 0, 0.5], ["S", "2m", 0.2361, 0, 0.7049], ["S", "2n", 0.2663, 0.5, 0.2956]], "relaxed_in": "r²SCAN+rVV10", "starting_structure": "a calculated one from the Alexandria database"}, "values": {"refractive_index_at_long_wavelengths": 2.16, "electronic_permittivity": 4.68, "refractive_index_at_589_nm": 2.26, "refractive_index_at_589_nm_by_polarisation": {"perpendicular to the ab plane": 2.18, "along b": 2.31, "along a": 2.31}, "birefringence_at_long_wavelengths": 0.105, "birefringence_at_589_nm": 0.133, "abbe_number": 15, "onset_of_direct_absorption_at_1_per_μm_eV": 3.86, "onset_above_band_gap_eV": 0.66, "onset_of_direct_absorption_at_10_per_μm_eV": 3.95, "direct_absorption_at_589_nm_per_μm": 0, "efficiency_of_an_ideal_solar_cell_0.5_μm_thick_by_direct_absorption_percent": 0.1}, "ground_state": {"method": "r²SCAN+rVV10", "program": "our DFT code", "energy_above_hull_meV_per_atom": 0, "magnetic_order_without_4f_moments": "none"}, "notes_on_the_results": {"notes": ["Every transition is moved up by 0.60 eV, which makes the least direct gap 3.20 eV, as in HSE06. That is also its band gap.", "The transition across r²SCAN+rVV10's least direct gap, at Γ, is forbidden or nearly so: its Kane energy 2|p|²/m is under 0.01 eV. The first transition at that point whose mean Kane energy is 1 eV or more lies 0.70 eV higher.", "Direct absorption that is under 1 per μm, but can still matter in a thick piece, begins at the least direct gap of 3.20 eV.", "The polarisations' onsets lie close together: their spread, from where one reaches 1 per μm to where all do, is 0.05 eV.", "Up to 10 eV, the mean ε₂, smoothed by 0.1 eV, has peaks of 7.3 at 4.6 eV, 7.7 at 7.2 eV and 7.6 at 8.3 eV.", "Sunlight (AM1.5G) offers 1.1 mA/cm² above the band gap of 3.20 eV, of which a film 500 nm thick on a mirror, with no reflection at its front, absorbs 0.1. With only the radiative loss of a perfect absorber with that gap, a film's efficiency would be 0.1%."]}, "run_times": {"this_property": ["Our DFT code, HSE06 single point with band energies (8 atoms, 50 k-points, bands at 4 k-points): 3.1 min on 16 vCPUs (Intel Xeon).", "Our DFT code, r²SCAN+rVV10 single point with independent-particle optics (8 atoms, 80 k-points, 80 bands, k·p interpolation between the k-points): 41 s on 4 vCPUs (Intel Xeon).", "Our DFT code, r²SCAN+rVV10 single point with independent-particle optics (8 atoms, 80 k-points, 1 k-point for the optics, 27 empty bands): 15 s on 4 vCPUs (Intel Xeon).", "Together these used 54 vCPU-minutes."]}}